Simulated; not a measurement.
{"formula": "Cs2ThI4Br2", "space_group": "C2/m", "property": "band gap", "method": {"name": "HSE06, without phonons or spin–orbit coupling, but for the values that name the coupling", "program": "dft"}, "notes": ["The change that spin–orbit coupling makes to the gap is from HSE06 made self-consistent with it."], "structure": {"cell": {"a": 13.854, "b": 8.465, "c": 6.773, "beta": 95.39}, "sites": [["Cs", "4i", 0.3404, 0, 0.7243], ["Th", "2a", 0, 0, 0], ["I", "8j", 0.1001, 0.2592, 0.774], ["Br", "4i", 0.1584, 0, 0.2887]], "relaxed_in": "r²SCAN+rVV10", "starting_structure": "a calculated one from the Alexandria database"}, "values": {"band_gap_eV": 4.09, "gap_type": "direct", "valence_top_at": "Γ", "conduction_bottom_at": "Γ", "least_direct_gap_eV": 4.09, "band_gap_with_spin_orbit_eV": 3.95, "least_direct_gap_with_spin_orbit_eV": 3.95}, "ground_state": {"method": "r²SCAN+rVV10", "program": "dft", "energy_above_hull_meV_per_atom": 5, "band_gap_eV": 3.63, "band_gap_with_spin_orbit_eV": 3.49, "magnetic_order": "none"}, "notes_on_the_results": {"on_the_method": {"known_error": "In our tests on ten ionic halides to which it gave 4 to 6 eV, HSE06 was 1.1 to 2.6 eV narrower than the measured band gap."}}, "run_times": {"this_property": ["HSE06 single point with band energies, 2 runs (9 atoms): 17 s (12 k-points, bands at 2 k-points) and 23 s (18 k-points, bands at 6 k-points) on 16 vCPUs (Intel Xeon).", "HSE06+SOC single point with band energies (9 atoms, 12 k-points, bands at 2 k-points): 2.3 min on 16 vCPUs (Intel Xeon).", "Together these used 48 vCPU-minutes."]}}